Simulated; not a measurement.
{"formula": "Nb3Ni2", "space_group": "I4/mmm", "property": "optical response and colour of a metal", "method": {"name": "r²SCAN", "program": "dft", "known_error": "In our tests on 21 metals, its reflectance near 633 nm missed the measured one by 4 percentage points in the median, but by 19 to 28 in copper, TiN and AuAl₂, and in an earlier test by 38 in VN."}, "notes": ["The spectrum is that of independent particles, without local fields or spin–orbit coupling. The free electrons' damping isn't calculated, but taken as 0.1 eV. The transitions between bands are smeared by 0.1 eV, and their lifetimes, which would smooth peaks and dips, are left out.", "A reflectance is a flat surface's at normal incidence, and the colour is that of its mirror reflection in daylight. They and ε are means over polarisations. The film is free-standing and has that mean ε, and the sunlight is AM1.5G. The sphere is far smaller than the wavelength, and a value for a range is a mean over photon energy. The dip is the lowest clear local minimum from 390 to 750 nm, and its place is only rough.", "The lowest plasmon is taken as the first energy at which ε₁ rises through zero with an ε₂ under 2, or under 5 if that zero is sharp. The strongest peak of energy loss can lie far higher. Over 8 eV ε₁ often grazes zero, so the plasmon can be many eV wide, and another zero could have counted. Its energy hasn't been tested against measurement."], "caution": "The crystal's structure or ground state is in some doubt; see the notes after the results.", "structure": {"cell": {"a": 3.199, "c": 14.758}, "sites": [["Nb", "2a", 0, 0, 0], ["Nb", "4e", 0, 0, 0.3831], ["Ni", "4e", 0, 0, 0.2049]], "relaxed_in": "r²SCAN", "starting_structure": "a calculated one from the Open Quantum Materials Database"}, "values": {"unscreened_plasma_energy_of_free_electrons_eV": 4.93, "least_unscreened_plasma_energy_over_polarisations_eV": 3.55, "polarisation_of_plasmon_and_onset": "across c", "lowest_plasmon_eV": 11.28, "interband_onset_eV": null, "reflectance_percent": {"450 nm": 57, "550 nm": 60, "633 nm": 58, "650 nm": 58}, "permittivity_at_633_nm": {"ε1": 5.0, "ε2": 29}, "dip_in_reflectance": {"wavelength_nm": 740, "reflectance_percent": 57}, "interband_ε2": {"0.5 eV": 101, "0.75 eV": 61, "1 eV": 41, "1.25 eV": 29, "1.5 eV": 26, "2 eV": 29, "3 eV": 25, "5 eV": 13}, "colour_CIELAB": {"L*": 81, "a*": -2, "b*": 1, "C*": 2}, "sunlight_absorbed_by_an_opaque_piece_percent": 37, "daylight_through_a_10_nm_film_percent": 14, "width_of_hyperbolic_range_eV": 0.0, "absorption_of_a_small_sphere_in_water_um2_per_um3": {"400 to 700 nm": 9.7, "700 to 1350 nm": 4.2}, "mean_interband_ε2_from_800_to_2500_nm": 47}, "ground_state": {"method": "r²SCAN", "program": "dft", "energy_above_hull_meV_per_atom": 105, "magnetic_order": "none"}, "notes_on_the_results": {"notes": ["The free electrons' plasma energy is 4.93 eV (5.5 across c and 3.5 along c). The plasmon is given for light polarised across c, where the crystal conducts best. That polarisation's ε₁ first rises through zero at 1.90 eV, but with an ε₂ of 27 that is too damped to count as a plasmon. The lowest zero that is sharp, or has little loss, is the plasmon at 11.28 eV.", "For light polarised across c, the ε₂ of the transitions between bands is already over 1 at 0.3 eV, the lowest energy that is looked at, so no onset is given. A clear window, in which it stays under 1 just above the plasmon, is looked for only where the plasmon lies under 5 eV.", "At 633 nm, depending on the polarisation, it reflects 59% across c and 56% along c, a contrast of 2 points by the unrounded values.", "The absorption of a small sphere of it in water has no strong, clear peak between 0.5 and 5 eV, but rises to 37 μm² per μm³ by 5 eV. The sphere's plasmon needs ε₁ near −3.5 and a small ε₂.", "From 2.02 eV to 2.96 eV, ε₁ is negative for one polarisation and positive for another, and that is the widest of several such stretches. But to count as hyperbolic it has to be larger in size than ε₂ in both, and no such range is 0.05 eV wide. Within that stretch it comes nearest at 2.46 eV, where ε is −3.7 + 24i across c and 5.5 + 34i along c.", "The remaining notes are on the crystal's structure and ground state.", "Another structure of this formula, one built by analogy with a form of V₃Ni₂, in space group P2/m, lies 33 meV per atom below the crystal."]}, "run_times": {"this_property": ["r²SCAN single point with independent-particle optics (5 atoms, 800 k-points, 400-point k-mesh for the optics, 88 bands, k·p interpolation between the k-points): 22 s on 4 vCPUs (AMD EPYC)."]}}